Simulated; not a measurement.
{"molecule": "RhMeF", "what": "How fluoro(methyl)rhodium ionises, takes up an electron and breaks into ions, in the gas", "formula": "CH3FRh", "ligands": {"Me": "methyl"}, "about": "Each species is calculated as one molecule in vacuum, in its lowest form found. Molecules are chosen to fill series, and some have never been made.", "series": ["The ions of MMeF, in the gas", "The ions of RhFX, in the gas", "The ions of RhMeX, in the gas", "The ions of RhMe₂₋ₙFₙ, in the gas", "The ions of RhMeFₙ, in the gas", "Ions by the loss of Me from MMeF, in the gas", "Ions by the loss of X from RhFX, in the gas", "Ions by the loss of Me from RhMeX, in the gas", "Ions by the loss of Me from RhMeFₙ, in the gas", "Ions by the loss of F from MMeF, in the gas", "Ions by the loss of F from RhFX, in the gas", "Ions by the loss of X from RhMeX, in the gas"], "method": {"program": "PySCF 2.15.1, with density fitting. Our own code converges most of its orbitals, by direct minimisation, moves the atoms, and does some of its sums in a faster order.", "structures": "Relaxed in ωB97X-D3(BJ) and def2-TZVP (def2-SVP on C and H past 12 atoms), with core potentials beyond Kr, and with diffuse s and p functions for an anion. Differences of its forces gave the harmonic vibrations. Hirshfeld's charges and spins rest on spherical, spin-restricted Hartree–Fock atoms in their ground configurations, with fractional fillings.", "search": "A neutral's shapes, conformers and spins were searched with the learned potential OrbMol-v2, and then with DFT. Each ion was relaxed in its likely spins, first in def2-SVP, from the neutral's structure, from forms that the potential proposed and, with up to 8 atoms, from stretched and bent ones. It's the lowest form that any start reached, even if its bonds changed. Other isomers weren't searched for, and may lie lower.", "energies": "Differences of single points on those structures, with all electrons and scalar relativity (X2C), in x2c-TZVPPall with diffuse s, p and d functions (on H, x2c-TZVPall with a diffuse s). Each electronic state is the lowest found in ωB97X-D3(BJ), and the other methods start from it. Open shells are unrestricted, and so is a singlet where that was found to lower it. The main method is ωB97M-V, whose VV10 term is added after convergence, and B2GP-PLYP is a double hybrid. Each species has the spin that is lowest in ωB97M-V, unless all three other functionals put another lower. PBE0, and r²SCAN more so, tend to spread a hole or an extra electron too widely, which makes such ions too stable. An anion counts only if it holds its electron, in ωB97M-V and at its own structure, since the energy of one that doesn't depends on the basis.", "CCSD(T)": "On BHandHLYP's determinant of the same state, in x2c-QZVPPall with diffuse s to f functions (on H, x2c-TZVPPall with diffuse s and p). The empty orbitals are cut to the natural ones with fillings over about 10⁻⁴, and MP2 adds the rest. The valence is correlated, with the outer core of groups 1 to 12 and the filled d shell of groups 13 and 14. It isn't extrapolated to a complete basis.", "shared_terms": "Every method's value includes the same spin–orbit shift, from two-component X2C with Boettger's screening, in a split-valence basis, with 30% exact and 70% non-collinear Slater exchange, whose spin part is scaled where a transition metal's spin would otherwise change. In tests that scaling itself lowered a state by up to 0.14 eV (2% of an ionisation energy), and which states had it isn't recorded. The shift can also miss much of a degenerate level's lowering, which matters most in small radicals of heavy metals. Adiabatic values and thresholds are for 0 K, with the same unscaled zero-point energies. Vertical ones have none. An affinity is positive where the anion lies below the neutral.", "neutrals_whose_search_was_refined_in_PBE0-D3(BJ)_in_dft": ["RhF", "CH3"]}, "checks_against_measurements": ["On 24 measured vertical ionisation energies of transition metals' compounds (d⁰ and d¹⁰ halides and oxides, metallocenes and two carbonyls), ωB97M-V is off by a mean of 0.22 eV (2.3%), which passes the limit of 5% that was set beforehand, as do its trends. It had no case like this one, so this counts as unchecked.", "On 23 measured adiabatic ionisation energies of transition metals' compounds (small oxides, carbonyls, Cp compounds and three monofluorides), ωB97M-V is off by a mean of 0.22 eV (2.9%), which passes the limit of 5% that was set beforehand, as do its trends. It had no case like this one, so this counts as unchecked.", "On 36 measured adiabatic electron affinities of transition metals' compounds (mostly oxides and carbonyls, with only two halides), ωB97M-V is off by a mean of 0.20 eV (9.8%), which passes the limit of 12% that was set beforehand, as do its trends. It had no case like this one, so this counts as unchecked.", "On 14 measured vertical detachment energies (two thirds of them of metal halides' closed-shell anions), ωB97M-V is off by a mean of 0.13 eV (2.7%), but that is too few to judge. It gave no value for 1 more. Its mean signed error is -2.0%, and its largest is 0.22 eV. Its differences between related molecules are 17% off, and 5 of the 5 that are clearly not zero have the right sign. The other methods' mean errors are PBE0-D3(BJ) 11.1% on 14, r²SCAN-D4 15.0% on 14, B2GP-PLYP-D3(BJ) 5.4% on 14, CCSD(T) 1.2% on 14.", "On 16 measured thresholds of dissociative ionisation (of halomethanes, three hydrides and three carbonyls), ωB97M-V is off by a mean of 0.25 eV (2.1%), which passes the limit of 3% that was set beforehand, as do its trends. It had no case like this one, so this counts as unchecked.", "Vertical affinities and the other thresholds have no check of their own."], "check_of_the_search": "120 of these molecules, of up to 25 atoms, were drawn at random and calculated again from other starts, with twice the search. Of 63 main-group ones, 59 kept their ionisation energies and adiabatic affinity within 0.05 eV (about 0.5% of an ionisation energy), and in 1 a value changed by over 0.2 eV or only one search found the ion. Of 57 with a transition metal, 54 kept their ionisation energies and adiabatic affinity within 0.05 eV (about 0.5% of an ionisation energy), and in none a value changed by over 0.2 eV or only one search found the ion.", "check_in_a_second_code": "Psi4 1.11 repeated ωB97M-V's single points for 56 small molecules drawn at random, from its own first guess and with no search for the electronic state. Of 99 adiabatic ionisation energies and affinities, 88 agree within 0.02 eV (about 0.2% of an ionisation energy, or 1% of an affinity), and 9 differ by over 0.1 eV. In 8 of those Psi4's total energies are the higher, as they would be if it stopped in a higher state. The median difference is 0.3 meV. ", "doubts": ["Some of these results are doubtful; see the notes after them."], "ionisation": {"vertical_ionisation_energy": {"eV": {"ωB97M-V": 9.07, "PBE0-D3(BJ)": 8.97, "r²SCAN-D4": 8.81, "B2GP-PLYP-D3(BJ)": 9.19, "CCSD(T)": 9.05}, "agreement": "They agree on its sign, and span 0.38 eV (4% of ωB97M-V's).", "of_which_eV": {"spin–orbit": -0.02}}, "adiabatic_ionisation_energy": {"eV": {"ωB97M-V": 8.95, "PBE0-D3(BJ)": 8.82, "r²SCAN-D4": 8.67, "B2GP-PLYP-D3(BJ)": 9.0, "CCSD(T)": 8.89}, "agreement": "They agree on its sign, and span 0.33 eV (4% of ωB97M-V's).", "of_which_eV": {"zero-point": 0.0, "spin–orbit": -0.02}}, "the_ion's_relaxation_from_the_neutral's_structure_in_ωB97M-V_eV": -0.14, "the_orbital_that_is_emptied_in_ωB97M-V": {"percent_on": {"Rh 4d": 87, "F 2p": 12}, "rms_radius_Å": 1.1, "without_that_electron_it_is_a": "triplet"}}, "attachment": {"vertical_electron_affinity": {"eV": {"ωB97M-V": 1.3, "PBE0-D3(BJ)": 1.29, "r²SCAN-D4": 1.41, "B2GP-PLYP-D3(BJ)": 1.27, "CCSD(T)": 1.53}, "agreement": "They agree on its sign, and span 0.26 eV (20% of ωB97M-V's).", "of_which_eV": {"spin–orbit": -0.02}}, "adiabatic_electron_affinity": {"eV": {"ωB97M-V": 2.02, "PBE0-D3(BJ)": 1.95, "r²SCAN-D4": 1.98, "B2GP-PLYP-D3(BJ)": 2.08, "CCSD(T)": 2.15}, "agreement": "They agree on its sign, and span 0.20 eV (10% of ωB97M-V's).", "of_which_eV": {"zero-point": 0.06, "spin–orbit": 0.0}}, "anion's_vertical_detachment_energy": {"eV": {"ωB97M-V": 2.39, "PBE0-D3(BJ)": 2.27, "r²SCAN-D4": 2.3, "B2GP-PLYP-D3(BJ)": 2.51, "CCSD(T)": 2.5}, "agreement": "They agree on its sign, and span 0.24 eV (10% of ωB97M-V's).", "of_which_eV": {"spin–orbit": 0.0}}, "the_ion's_relaxation_from_the_neutral's_structure_in_ωB97M-V_eV": -0.64, "the_extra_electron's_orbital_in_the_relaxed_anion_in_ωB97M-V": {"percent_on": {"Rh 4d": 41, "Rh 5s": 39, "C 2p": 17}, "rms_radius_Å": 1.7, "without_that_electron_it_is_a": "quartet"}}, "breaking": {"a_threshold_is": "The least energy that an electron has to bring, for two parts at rest in their lowest forms. An ion can appear later than that, since no barrier or rate of breaking is calculated, and attachment happens only at the molecule's resonances, which aren't calculated either. A negative threshold means that the step gives out energy. To break a bond into neutrals or an ion pair, an electron usually has to excite the molecule first, which can take several eV more than the energy given. Only the breaks that are listed were calculated, and another, such as one within a ligand or the loss of H2 or HX, may need less.", "breaks": [{"parts": [{"species": "RhF", "name": "rhodium monofluoride", "spins": {"RhF": "triplet", "RhF⁺": "quartet", "RhF⁻": "quartet"}, "in_ωB97M-V_eV": {"adiabatic ionisation energy": 9.17, "adiabatic electron affinity": 1.08}}, {"species": "CH3", "name": "methyl radical", "spins": {"CH3": "doublet", "CH3⁺": "singlet", "CH3⁻": "singlet"}, "in_ωB97M-V_eV": {"adiabatic ionisation energy": 9.74, "adiabatic electron affinity": 0.05}}], "thresholds": [{"bond dissociation energy at 0 K": "RhMeF → RhF + CH3", "eV": {"ωB97M-V": 2.09, "PBE0-D3(BJ)": 2.21, "r²SCAN-D4": 2.27, "B2GP-PLYP-D3(BJ)": 2.19, "CCSD(T)": 2.25}, "agreement": "They agree on its sign, and span 0.18 eV (9% of ωB97M-V's).", "of_which_eV": {"zero-point": -0.16, "spin–orbit": -0.03}}, {"dissociative ionisation": "e⁻ + RhMeF → RhF⁺ + CH3 + 2 e⁻", "eV": {"ωB97M-V": 11.26, "PBE0-D3(BJ)": 11.27, "r²SCAN-D4": 11.28, "B2GP-PLYP-D3(BJ)": 11.36, "CCSD(T)": 11.36}, "agreement": "They agree on its sign, and span 0.10 eV (1% of ωB97M-V's).", "of_which_eV": {"zero-point": -0.15, "spin–orbit": -0.01}, "dissociation_energy_of_RhMeF⁺_into_these_in_ωB97M-V_eV": 2.32}, {"dissociative ionisation": "e⁻ + RhMeF → RhF + CH3⁺ + 2 e⁻", "eV": {"ωB97M-V": 11.83, "PBE0-D3(BJ)": 12.2, "r²SCAN-D4": 12.43, "B2GP-PLYP-D3(BJ)": 11.97, "CCSD(T)": 12.06}, "agreement": "They agree on its sign, and span 0.60 eV (5% of ωB97M-V's).", "of_which_eV": {"zero-point": -0.12, "spin–orbit": -0.03}, "dissociation_energy_of_RhMeF⁺_into_these_in_ωB97M-V_eV": 2.88}, {"dissociative attachment": "e⁻ + RhMeF → RhF⁻ + CH3", "eV": {"ωB97M-V": 1.01, "PBE0-D3(BJ)": 0.93, "r²SCAN-D4": 0.85, "B2GP-PLYP-D3(BJ)": 0.93, "CCSD(T)": 0.91}, "agreement": "They agree on its sign, and span 0.16 eV (16% of ωB97M-V's).", "of_which_eV": {"zero-point": -0.17, "spin–orbit": -0.01}, "dissociation_energy_of_RhMeF⁻_into_these_in_ωB97M-V_eV": 3.03}, {"dissociative attachment": "e⁻ + RhMeF → RhF + CH3⁻", "eV": {"ωB97M-V": 2.04, "PBE0-D3(BJ)": 2.28, "r²SCAN-D4": 2.4, "B2GP-PLYP-D3(BJ)": 2.24, "CCSD(T)": 2.2}, "agreement": "They agree on its sign, and span 0.36 eV (18% of ωB97M-V's).", "of_which_eV": {"zero-point": -0.19, "spin–orbit": -0.03}, "dissociation_energy_of_RhMeF⁻_into_these_in_ωB97M-V_eV": 4.06}, {"ion pair": "e⁻ + RhMeF → RhF⁻ + CH3⁺ + e⁻", "eV": {"ωB97M-V": 10.75, "PBE0-D3(BJ)": 10.92, "r²SCAN-D4": 11.0, "B2GP-PLYP-D3(BJ)": 10.7, "CCSD(T)": 10.72}, "agreement": "They agree on its sign, and span 0.30 eV (3% of ωB97M-V's).", "of_which_eV": {"zero-point": -0.13, "spin–orbit": -0.01}}]}, {"parts": [{"species": "RhMe", "name": "methylrhodium", "spins": {"RhMe": "triplet", "RhMe⁺": "doublet", "RhMe⁻": "doublet"}, "in_ωB97M-V_eV": {"adiabatic ionisation energy": 7.68, "adiabatic electron affinity": 0.8}}, {"species": "F", "name": "fluorine atom", "spins": {"F": "doublet", "F⁺": "triplet", "F⁻": "singlet"}, "in_ωB97M-V_eV": {"adiabatic ionisation energy": 17.43, "adiabatic electron affinity": 3.34}}], "thresholds": [{"bond dissociation energy at 0 K": "RhMeF → RhMe + F", "eV": {"ωB97M-V": 3.88, "PBE0-D3(BJ)": 3.72, "r²SCAN-D4": 3.99, "B2GP-PLYP-D3(BJ)": 3.78, "CCSD(T)": 3.84}, "agreement": "They agree on its sign, and span 0.27 eV (7% of ωB97M-V's).", "of_which_eV": {"zero-point": -0.07, "spin–orbit": -0.01}}, {"dissociative ionisation": "e⁻ + RhMeF → RhMe⁺ + F + 2 e⁻", "eV": {"ωB97M-V": 11.56, "PBE0-D3(BJ)": 11.62, "r²SCAN-D4": 11.97, "B2GP-PLYP-D3(BJ)": 11.78, "CCSD(T)": 11.7}, "agreement": "They agree on its sign, and span 0.41 eV (4% of ωB97M-V's).", "of_which_eV": {"zero-point": -0.07, "spin–orbit": -0.07}, "dissociation_energy_of_RhMeF⁺_into_these_in_ωB97M-V_eV": 2.62}, {"dissociative ionisation": "e⁻ + RhMeF → RhMe + F⁺ + 2 e⁻", "eV": {"ωB97M-V": 21.31, "PBE0-D3(BJ)": 21.15, "r²SCAN-D4": 21.51, "B2GP-PLYP-D3(BJ)": 21.15, "CCSD(T)": 21.17}, "agreement": "They agree on its sign, and span 0.36 eV (2% of ωB97M-V's).", "of_which_eV": {"zero-point": -0.07, "spin–orbit": -0.01}, "dissociation_energy_of_RhMeF⁺_into_these_in_ωB97M-V_eV": 12.37}, {"dissociative attachment": "e⁻ + RhMeF → RhMe⁻ + F", "eV": {"ωB97M-V": 3.08, "PBE0-D3(BJ)": 2.93, "r²SCAN-D4": 3.05, "B2GP-PLYP-D3(BJ)": 3.1, "CCSD(T)": 2.87}, "agreement": "They agree on its sign, and span 0.23 eV (7% of ωB97M-V's).", "of_which_eV": {"zero-point": -0.09, "spin–orbit": -0.01}, "dissociation_energy_of_RhMeF⁻_into_these_in_ωB97M-V_eV": 5.1}, {"dissociative attachment": "e⁻ + RhMeF → RhMe + F⁻", "eV": {"ωB97M-V": 0.55, "PBE0-D3(BJ)": 0.5, "r²SCAN-D4": 0.7, "B2GP-PLYP-D3(BJ)": 0.42, "CCSD(T)": 0.5}, "agreement": "They agree on its sign, and span 0.28 eV (51% of ωB97M-V's).", "of_which_eV": {"zero-point": -0.07, "spin–orbit": 0.0}, "dissociation_energy_of_RhMeF⁻_into_these_in_ωB97M-V_eV": 2.57}, {"ion pair": "e⁻ + RhMeF → RhMe⁺ + F⁻ + e⁻", "eV": {"ωB97M-V": 8.23, "PBE0-D3(BJ)": 8.4, "r²SCAN-D4": 8.69, "B2GP-PLYP-D3(BJ)": 8.43, "CCSD(T)": 8.36}, "agreement": "They agree on its sign, and span 0.46 eV (6% of ωB97M-V's).", "of_which_eV": {"zero-point": -0.07, "spin–orbit": -0.07}}]}], "notes": ["In ωB97M-V the lowest dissociative ionisation here is e⁻ + RhMeF → RhF⁺ + CH3 + 2 e⁻, at 11.26 eV. It's the lowest in the other methods too.", "In ωB97M-V the lowest dissociative attachment here is e⁻ + RhMeF → RhMe + F⁻, at 0.55 eV. It's the lowest in the other methods too."]}, "structures": [{"species": "RhMeF", "spin": "doublet", "⟨S²⟩_in_ωB97M-V": 0.75, "spins_relaxed": ["doublet", "quartet"], "electronic_energies_of_other_low_spins_over_this_one_eV": {"quartet": {"ωB97M-V": 0.29, "PBE0-D3(BJ)": 0.23, "r²SCAN-D4": 0.25, "B2GP-PLYP-D3(BJ)": 0.35}}, "starts_relaxed": {"by the learned potential": 50, "by DFT": 10}, "in_ωB97X-D3(BJ)": {"parts": [{"part": "Rh", "count": 1, "Hirshfeld_charge_e": 0.46, "Hirshfeld_spin": 0.96}, {"part": "Me", "count": 1, "distances_Å": {"Rh–C": 1.965}, "Hirshfeld_charge_e": -0.1, "Hirshfeld_spin": 0.02}, {"part": "F", "count": 1, "distances_Å": {"Rh–F": 1.89}, "Hirshfeld_charge_e": -0.36, "Hirshfeld_spin": 0.02}], "angles_degrees": {"C–Rh–F": [106]}, "zero_point_energy_eV": 1.008, "harmonic_wavenumbers_cm⁻¹": "110 150 582 592 706 724 1271 1425 1462 2983 3104 3148", "atoms_Å": "Rh 0.000 0.000 0.000; C -0.863 0.235 -1.750; H -1.951 0.201 -1.659; H -0.522 -0.520 -2.463; H -0.547 1.237 -2.086; F -0.489 -1.726 0.595"}}, {"species": "RhMeF⁺", "spin": "triplet", "⟨S²⟩_in_ωB97M-V": 2.01, "spins_relaxed": ["singlet", "triplet", "quintet"], "electronic_energies_of_other_low_spins_over_this_one_eV": {"singlet": {"ωB97M-V": 0.15, "PBE0-D3(BJ)": 0.2, "r²SCAN-D4": 0.24, "B2GP-PLYP-D3(BJ)": 0.12, "note": "This is a mixture of spins (⟨S²⟩ is 0.60 in ωB97M-V), so the pure singlet's gap may differ much."}}, "starts_relaxed": {"by the learned potential": 64, "by DFT": 14}, "in_ωB97X-D3(BJ)": {"parts": [{"part": "Rh", "count": 1, "Hirshfeld_charge_e": 0.95, "Hirshfeld_spin": 1.76}, {"part": "Me", "count": 1, "distances_Å": {"Rh–C": 1.977}, "Hirshfeld_charge_e": 0.23, "Hirshfeld_spin": 0.01}, {"part": "F", "count": 1, "distances_Å": {"Rh–F": 1.823}, "Hirshfeld_charge_e": -0.18, "Hirshfeld_spin": 0.23}], "angles_degrees": {"C–Rh–F": [97]}, "zero_point_energy_eV": 1.009, "harmonic_wavenumbers_cm⁻¹": "127 150 510 649 685 737 1274 1365 1437 2980 3146 3214", "atoms_Å": "Rh 0.000 0.000 0.000; C -0.527 0.682 -1.779; H -1.578 0.905 -1.522; H -0.404 -0.137 -2.489; H 0.055 1.572 -2.014; F 1.802 0.059 -0.271"}}, {"species": "RhMeF⁻", "spin": "triplet", "⟨S²⟩_in_ωB97M-V": 2.01, "spins_relaxed": ["singlet", "triplet", "quintet"], "electronic_energies_of_other_low_spins_over_this_one_eV": {"singlet": {"ωB97M-V": 0.37, "PBE0-D3(BJ)": 0.37, "r²SCAN-D4": 0.49, "B2GP-PLYP-D3(BJ)": 0.46, "note": "This is a mixture of spins (⟨S²⟩ is 0.99 in ωB97M-V), so the pure singlet's gap may differ much. It's probably about twice as large."}}, "starts_relaxed": {"by the learned potential": 44, "by DFT": 13}, "in_ωB97X-D3(BJ)": {"parts": [{"part": "Rh", "count": 1, "Hirshfeld_charge_e": -0.05, "Hirshfeld_spin": 1.86}, {"part": "Me", "count": 1, "distances_Å": {"Rh–C": 2.102}, "Hirshfeld_charge_e": -0.45, "Hirshfeld_spin": 0.05}, {"part": "F", "count": 1, "distances_Å": {"Rh–F": 2.009}, "Hirshfeld_charge_e": -0.5, "Hirshfeld_spin": 0.08}], "angles_degrees": {"C–Rh–F": [180]}, "zero_point_energy_eV": 0.947, "harmonic_wavenumbers_cm⁻¹": "98 100 433 496 509 510 1124 1450 1450 2997 3055 3056", "atoms_Å": "Rh 0.000 0.000 0.000; C -0.408 1.086 -1.752; H -1.488 1.247 -1.879; H -0.043 0.557 -2.644; H 0.075 2.073 -1.730; F 0.388 -1.037 1.677"}}], "notes_on_the_results": {"doubts": ["In r²SCAN-D4, RhF slid away from the electronic state that it started in.", "The methods disagree on the spin of RhF⁻: the doublet is lower in ωB97M-V, by up to 0.05 eV. The relaxed RhF⁻ is taken as the quartet in every method.", "In r²SCAN-D4, RhF⁻ slid away from the electronic state that it started in.", "The singlet of RhMe lies too close to its triplet to be sure of its spin.", "In the reference determinant of CCSD(T), RhMe⁺ is a mixture of spins (⟨S²⟩ is 0.96, against 0.75 for a pure doublet), which makes CCSD(T) and B2GP-PLYP-D3(BJ) less sure.", "In the reference determinant of CCSD(T), RhMe⁻ is a mixture of spins (⟨S²⟩ is 1.18, against 0.75 for a pure doublet), which makes CCSD(T) and B2GP-PLYP-D3(BJ) less sure.", "In the reference determinant of B2GP-PLYP-D3(BJ), RhMeF⁺ at the neutral's structure is a mixture of spins (⟨S²⟩ is 2.19, against 2.00 for a pure triplet), which makes B2GP-PLYP-D3(BJ) less sure.", "In the reference determinant of B2GP-PLYP-D3(BJ), RhMeF⁻ at the neutral's structure is a mixture of spins (⟨S²⟩ is 0.60, against 0.00 for a pure singlet), which makes B2GP-PLYP-D3(BJ) less sure."]}, "run_times": ["search over shapes, conformers and spins, with the learned potential OrbMol-v2, 2 runs (5 to 6 atoms): 12 to 23 s each on 4 vCPUs (AMD EPYC).", "ωB97X-D3(BJ) relaxations of a neutral species, with its vibrations, and its single points in four functionals and with spin–orbit coupling, and its ions at that structure, its Hartree–Fock orbitals and its dipole in small fields, in PySCF, 5 runs (1 to 6 atoms): 14 to 1,707 s each on 4 vCPUs (AMD EPYC, Intel Xeon).", "CCSD(T) in a quadruple-zeta basis, in PySCF, 12 runs (2 to 6 atoms): 73 to 428 s each on 8 vCPUs (AMD EPYC, Intel Xeon).", "search over the ions' shapes, conformers and spins, with the learned potential OrbMol-v2, 3 runs (4 to 6 atoms): 14 to 49 s each on 4 vCPUs (AMD EPYC).", "ωB97X-D3(BJ) relaxations of a cation, with its vibrations, and its single points in four functionals and with spin–orbit coupling, in PySCF, 5 runs (1 to 6 atoms): 10 to 925 s each on 4 vCPUs (AMD EPYC, Intel Xeon).", "ωB97X-D3(BJ) relaxations of an anion, with its vibrations, and its single points in four functionals and with spin–orbit coupling, in PySCF, 5 runs (1 to 6 atoms): 13 to 1,025 s each on 4 vCPUs (AMD EPYC).", "CCSD(T) in a quadruple-zeta basis, in PySCF, 6 runs (1 to 4 atoms): 7 to 14 s each on 4 vCPUs (AMD EPYC).", "a repeat of two charges' ωB97M-V single points, for the orbital between them, in PySCF (6 atoms): 52 s on 4 vCPUs (AMD EPYC)."]}